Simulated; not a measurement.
{"formula": "InCl5", "space_group": "P2/m", "property": "spin–orbit splittings at the band edges", "method": {"name": "r²SCAN with spin–orbit coupling", "program": "dft", "known_error": "In our tests on 11 semiconductors with no atom heavier than tellurium, r²SCAN's split-off energies were typically 5% under the measured ones (in Carrier and Wei, arXiv:cond-mat/0403409), while its gaps are usually too narrow, and its spin splittings have had only one test against measurement (Sakano et al., arXiv:1205.3005)."}, "notes": ["The bands, and so the gap, were made self-consistent with spin–orbit coupling, with no atom moved.", "The crystal has an inversion, which with time reversal keeps every level twofold, so no band's spins are split.", "Coordinates of k are in the reciprocal axes of the conventional cell.", "The remaining notes are on the crystal's structure and ground state.", "The gap of a halide in r²SCAN+rVV10 is typically 25 to 35% too narrow, by our tests."], "structure": {"cell": {"a": 3.684, "b": 5.137, "c": 8.706, "beta": 93.8}, "sites": [["In", "1a", 0, 0, 0], ["Cl", "1b", 0, 0.5, 0], ["Cl", "2m", 0.4707, 0, 0.8025], ["Cl", "2n", 0.0726, 0.5, 0.3916]], "relaxed_in": "r²SCAN+rVV10", "starting_structure": "a calculated one from the Alexandria database"}, "values": {"r²SCAN_gap_without_the_coupling_eV": 2.29, "r²SCAN_gap_with_the_coupling_eV": 2.27, "valence_top_at": "zone-boundary point k = (0, 0, 0.5)", "conduction_bottom_at": "Γ", "valence_spin_splitting_meV": 0, "valence_spin_splitting_coefficient_α_eV_Å": 0, "conduction_spin_splitting_meV": 0, "conduction_spin_splitting_coefficient_α_eV_Å": 0}, "ground_state": {"method": "r²SCAN+rVV10", "program": "dft", "energy_above_hull_meV_per_atom": 74, "magnetic_order": "none"}, "notes_on_the_results": {"notes": ["Without the coupling, neither edge is a threefold level that lies clear of the other bands, so no split-off energy is given.", "The remaining notes are on the crystal's structure and ground state.", "The crystal's relaxation began in space group Pm with 6 atoms in the primitive cell, and ended within 0.03 Å of the higher symmetry of space group P2/m."]}, "run_times": {"this_property": ["r²SCAN single point, 2 runs (6 atoms): 9 s (60 k-points) and 19 s (240 k-points) on 4 vCPUs (Intel Xeon).", "r²SCAN single point with band energies, 2 runs (6 atoms, 60 k-points): 13 s (bands at 40 k-points) and 17 s (bands at 135 k-points) on 4 vCPUs (Intel Xeon).", "r²SCAN+SOC single point with band energies (6 atoms, 60 k-points, with a search for the band edges over many further k-points): 9 s on 16 vCPUs (Intel Xeon).", "Together these used 6.3 vCPU-minutes."]}}